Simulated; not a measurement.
{"formula": "Sc4Zr5", "space_group": "I4/mmm", "property": "orbital make-up of the electronic states", "method": {"name": "r²SCAN, with Löwdin's projections of the states", "program": "our DFT code", "known_error": "In our tests on 61 crystals, our DFT code and VASP agreed within 0.05 eV on a centre and 1 point on a share nine times in ten, but another choice of orbitals often changes a share by 10 to 60% of itself, and typically moves a centre by 0.1 eV, or by 0.3 for an early metal's d and 0.7 for a metal's p."}, "notes": ["Our DFT code projects the states on free atoms' orbitals, made orthogonal by Löwdin's method, and our own script averages over energy, so counts and shares are approximate.", "A shell's centre is the mean energy of the middle 80% of its filled states, over all its element's atoms, and its marks are the means around their 10% and 90% points. Its count includes its share of the bonds, so a formally empty shell has one too.", "Energies are from the Fermi level, and states are counted down to −17 eV. A shell may have gaps between its marks, so its centre is a mean and needn't be a level. Weight in a distant band can pull a mark far out, and the centre too.", "Densities of states are of both spins, and are converged to about 5%, except beside narrow peaks and in dips. Those at the Fermi level are averaged over about 0.1 eV, so beside a steep edge they take in its tail.", "The rest of the states lies in shells that aren't named, such as most elements' outer s, or in no orbital, as between the atoms. Most metals' empty p shells aren't projected on, so their neighbours' counts and shares take in part of that weight.", "The d shell of Sc is wide enough to take in part of the neighbours' states, so its weight in the filled states and at the Fermi level can be too high."], "structure": {"cell": {"a": 9.742, "c": 4.489}, "sites": [["Sc", "8h", 0.3335, 0.3335, 0], ["Zr", "2a", 0, 0, 0], ["Zr", "8i", 0.3373, 0, 0]], "relaxed_in": "r²SCAN", "starting_structure": "a calculated one from the Alexandria database"}, "values": {"filled_shells": {"Sc 3d": {"electrons_per_atom": 1.8, "centre_eV": -1.06, "lower_mark_eV": -2.3, "upper_mark_eV": -0.2}, "Zr 4d": {"electrons_per_atom": 3.2, "centre_eV": -1.18, "lower_mark_eV": -2.4, "upper_mark_eV": -0.2}}, "states_at_the_fermi_level_per_eV_per_atom": 1.35, "mean_states_per_eV_per_atom_in_ranges_from_the_fermi_level": {"−1.5 to 0 eV": 1.29, "−0.3 to 0 eV": 1.37, "0 to 0.3 eV": 1.29, "0 to 1.5 eV": 1.39}, "shares_at_the_fermi_level_percent": {"Zr 4d": 56, "Sc 3d": 27, "the rest": 17}, "states_at_the_fermi_level_per_eV_per_atom_of_its_element": {"Sc 3d": 0.82, "Zr 4d": 1.36}}, "ground_state": {"method": "r²SCAN", "program": "our DFT code", "energy_above_hull_meV_per_atom": 78, "magnetic_order": "none"}, "notes_on_the_results": {"notes": ["Within 1.5 eV of the Fermi level the density of states, per eV and atom and averaged over about 0.1 eV, is highest (1.62) at +0.60 eV. Within 1.5 eV of the Fermi level it is lowest (1.02) at −0.95 eV.", "The remaining notes are on the crystal's structure and ground state.", "Another structure of this formula, one from Alexandria in space group I4/mmm too but with its atoms arranged differently, lies 10 meV per atom below the crystal."]}, "run_times": {"this_property": ["Our DFT code, r²SCAN single point with density of states (9 atoms, 9×9×9 k-mesh, 16×16×16 k-mesh for the density of states): 51 s on 16 vCPUs (Intel Xeon)."]}}